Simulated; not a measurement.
{"formula": "CaSn2F6", "space_group": "C2/c", "property": "effective masses", "method": {"name": "r²SCAN without spin–orbit coupling or phonons, as the bare bands' conductivity masses, averaged over each edge's carriers at 300 K", "program": "The DFT code and BoltzTraP2 26.3.1", "known_error": "In our tests against HSE06 with spin–orbit coupling, r²SCAN's mean masses were 8% off for the electrons of 12 semiconductors and 13% off for the holes of nine, which were mostly too light."}, "notes": ["A carrier's mass is the harmonic mean over directions.", "The distance to the next band is the least at one k-point, among the states within 0.1 eV of the edge.", "Coordinates of k are in the reciprocal axes of the conventional cell.", "The remaining notes are on the crystal's structure and ground state.", "The gap of a halide in r²SCAN is typically 25 to 35% too narrow, by our tests."], "caution": "The crystal's structure or ground state is in some doubt; see the notes after the results.", "values": {"electron_mass_mₑ": 2.6, "electron_masses_by_direction_mₑ": {"along c": 1.4, "normal to the bc plane": 3.7, "along b": 6.2}, "electron_density_of_states_mass_mₑ": 6.0, "effective_density_of_conduction_states_at_300_K_per_cm3": 3.7e+20, "conduction_bottom_at": "near k = (0.07, 0.07, 0.25)", "distance_to_the_next_conduction_band_eV": 0.12, "hole_mass_mₑ": 1.5, "hole_masses_by_direction_mₑ": {"along b": 0.79, "at 4° from [10−1]": 2.0, "at 28° from [101]": 4.9}, "hole_density_of_states_mass_mₑ": 2.1, "effective_density_of_valence_states_at_300_K_per_cm3": 7.4e+19, "valence_top_at": "Γ", "distance_to_the_next_valence_band_eV": 0.37}, "structure": {"cell": {"a": 9.587, "b": 11.354, "c": 5.371, "beta": 103.36}, "sites": [["Ca", "4e", 0, 0.1214, 0.25], ["Sn", "8f", 0.1748, 0.3874, 0.1033], ["F", "8f", 0.1269, 0.3025, 0.414], ["F", "8f", 0.1357, 0.1971, 0.981], ["F", "8f", 0.1401, 0.0408, 0.6178]], "relaxed_in": "r²SCAN", "starting_structure": "a calculated one from the Alexandria database"}, "ground_state": {"method": "r²SCAN", "program": "dft", "energy_above_hull_meV_per_atom": 47, "magnetic_order": "none"}, "notes_on_the_results": {"notes": ["The remaining notes are on the crystal's structure and ground state.", "The crystal lies 47 meV per atom above another structure of this formula, a measured one (COD 1526708) in space group P-1."]}, "run_times": {"this_property": ["r²SCAN single point with band energies, 5 runs (18 atoms, 36 k-points): from 9 s (bands at 63 k-points) to 25 s (bands at 320 k-points) on 16 vCPUs, summing to 95 s.", "r²SCAN single point with band energies, 2 runs (18 atoms, 36 k-points): 7 s (bands at 5 k-points) and 7 s (bands at 1 k-point) on 4 vCPUs (AMD EPYC).", "BoltzTraP2, band interpolation and Boltzmann transport (18 atoms, 5 bands, 591 irreducible k-points): 30 s on 4 vCPUs (AMD EPYC).", "Together these used 28 vCPU-minutes."]}}